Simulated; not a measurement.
{"formula": "CaNbNi10", "space_group": "Pmmm", "property": "orbital make-up of the electronic states", "method": {"name": "r²SCAN, with Löwdin's projections of the states", "program": "our DFT code", "known_error": "In our tests on 61 crystals, our DFT code and VASP agreed within 0.05 eV on a centre and 1 point on a share nine times in ten, but another choice of orbitals often changes a share by 10 to 60% of itself, and typically moves a centre by 0.1 eV, or by 0.3 for an early metal's d and 0.7 for a metal's p."}, "notes": ["Our DFT code projects the states on free atoms' orbitals, made orthogonal by Löwdin's method, and our own script averages over energy, so counts and shares are approximate.", "A shell's centre is the mean energy of the middle 80% of its filled states, over all its element's atoms, and its marks are the means around their 10% and 90% points. Its count includes its share of the bonds, so a formally empty shell has one too.", "Energies are from the Fermi level, and states are counted down to −12 eV, or −17 for Nb 4d. A shell may have gaps between its marks, so its centre is a mean and needn't be a level. Weight in a distant band can pull a mark far out, and the centre too.", "Densities of states are of both spins, and are converged to about 5%, except beside narrow peaks and in dips. Those at the Fermi level are averaged over about 0.1 eV, so beside a steep edge they take in its tail.", "The rest of the states lies in shells that aren't named, such as most elements' outer s, or in no orbital, as between the atoms. Most metals' empty p shells aren't projected on, so their neighbours' counts and shares take in part of that weight.", "The empty d shell of Ca is projected on for the shares, and not for the counts.", "The d shell of Ca is wide enough to take in part of the neighbours' states, so its weight at the Fermi level can be too high.", "The remaining notes are on the crystal's structure and ground state.", "r²SCAN can give a metal moments that are too large, or that the real one lacks, and can choose the wrong order."], "values": {"filled_shells": {"Nb 4d": {"electrons_per_atom": 4.2, "centre_eV": -2.95, "lower_mark_eV": -5.1, "upper_mark_eV": -0.6}, "Ni 3d": {"electrons_per_atom": 8.9, "centre_eV": -2.1, "lower_mark_eV": -3.9, "upper_mark_eV": -0.6}}, "states_at_the_fermi_level_per_eV_per_atom": 0.79, "mean_states_per_eV_per_atom_in_ranges_from_the_fermi_level": {"−1.5 to 0 eV": 1.98, "−0.3 to 0 eV": 0.88, "0 to 0.3 eV": 0.78, "0 to 1.5 eV": 0.75}, "shares_at_the_fermi_level_percent": {"Ni 3d": 77, "Nb 4d": 10, "Ca 3d": 2, "the rest": 11}, "states_at_the_fermi_level_per_eV_per_atom_of_its_element": {"Ca 3d": 0.15, "Nb 4d": 0.94, "Ni 3d": 0.73}}, "structure": {"cell": {"a": 3.913, "b": 4.732, "c": 8.212}, "sites": [["Ca", "1a", 0, 0, 0], ["Nb", "1g", 0, 0.5, 0.5], ["Ni", "1d", 0.5, 0, 0.5], ["Ni", "1f", 0.5, 0.5, 0], ["Ni", "2q", 0, 0, 0.344], ["Ni", "2r", 0, 0.5, 0.1831], ["Ni", "4v", 0.5, 0.2572, 0.2621]], "relaxed_in": "r²SCAN", "starting_structure": "a calculated one from the Alexandria database"}, "ground_state": {"method": "r²SCAN", "program": "our DFT code", "energy_above_hull_meV_per_atom": 89, "magnetic_order": "ferromagnetic"}, "notes_on_the_results": {"notes": ["Within 1.5 eV of the Fermi level the density of states, per eV and atom and averaged over about 0.1 eV, is highest (2.65) at −1.00 eV. Within 1.5 eV of the Fermi level it is lowest (0.50) at the upper end of that range."]}, "run_times": {"this_property": ["Our DFT code, r²SCAN single point with density of states, 2 runs (12 atoms, 360 k-points, 1,904-point k-mesh for the density of states, spin-polarised): 67 s to 1.8 min each on 16 vCPUs.", "Of these, the runs added for the analysis of the shells (methods run: r²SCAN) used 18 vCPU-minutes.", "Of these, the runs added for the analysis of the Fermi level (methods run: r²SCAN) used 29 vCPU-minutes.", "A calculation may also rest on runs that weren't added for it."]}}